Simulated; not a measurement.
{"material": "amorphous SiO₂/largely crystalline HfO₂ with an oxide layer of 50% W and 50% Zr", "family": "dipole layers between amorphous silica and largely crystalline hafnia", "design": {"dopant": "W", "codopant": "Zr", "share": 50}, "added_cations_1e14_per_cm2": {"W": 3.63, "Zr": 3.63}, "method": "Learned potentials made this structure. NEP89 quenched the two films, and PET-MAD relaxed them, and then, with every mass set to 25 u, melted the middle of the stack at 5000 K, held it at 3200 K for 4.5 ps, cooled it to 1400 K in 9 ps and then to 100 K, and relaxed it. r²SCAN at 500 eV (PAW, Γ point, dipole correction) then relaxed it for up to 12 steps, towards 0.12 eV/Å. Atoms tagged 0 stayed where the potentials put them, and those tagged 2 moved as one body. The undoped stacks' and crystalline oxides' values were calculated beforehand in the DFT code, with the same PAW files. A threshold shift is the vacuum step of a blank, which is the same stack with a layer of HfO₂, less this stack's.", "check_against_measurements": "This method missed its check: for six elements, differences between mean shifts were 0.32 V off, where 0.25 was allowed and predicting no change gives 0.44. That supports a large change's direction, and not its size. The other quantities are unchecked. No measured shift was compared for W. No measured shift was compared for Zr.", "limits": "There is no silicon channel, gate metal or fixed charge, and the layer was put at the interface by hand. The potentials have no explicit long-range electrostatics. PET-MAD's energies favour large dipoles more than r²SCAN's do, so it probably exaggerates differences between layers. The slab's free faces can set its gap. The melt's height is fixed by an assumed volume for each oxide, which the added thickness mostly repeats.", "note": "This is one small glass. Its step scatters from glass to glass by 0.6 to 1.2 V, depending on the layer, so only the mean of many is a prediction. A state's shares are as the DFT code divides it among the atoms, and another division would give other shares.", "zero_of_the_shifts": "The blank only adds HfO₂ to HfO₂, which should shift nothing, yet its vacuum step lies 0.26 ± 0.05 V from that of the stack with no layer, for an unknown cause. So the zero of these shifts is unsure by about that much, and those from the blank were mostly more negative than the measured ones. This layer's mean shift is negative from the blank and positive from the stack with no layer, so the calculation doesn't show which way it moves a threshold.", "threshold_shift_of_all_cells_V": {"mean": -0.053, "standard_error": 0.065, "cells": 128, "mean_from_the_stack_with_no_layer": 0.211}, "r2SCAN": {"vacuum_step_hafnia_less_silica_eV": -1.002, "slab_gap_eV": 2.688, "highest_filled_state_shares": {"O": 0.96, "Si": 0.0, "Hf": 0.04, "W": 0.0, "Zr": 0.0}, "lowest_empty_state_shares": {"O": 0.39, "Si": 0.0, "Hf": 0.02, "W": 0.55, "Zr": 0.04}, "threshold_shift_V": -0.025, "largest_force_left_eV_per_angstrom": 0.376, "dopants": {"W": {"effective_coordination_number": 4.41, "oxygen_bond_angstrom": 1.833, "share_of_its_oxygens_on_Si": 0.26, "share_of_its_oxygens_on_Hf": 0.53}, "Zr": {"effective_coordination_number": 4.84, "oxygen_bond_angstrom": 2.06, "share_of_its_oxygens_on_Si": 0.1, "share_of_its_oxygens_on_Hf": 0.7}}, "Si_O_Si_bridges": 44, "oxygens_on_one_Si": 8, "O_O_bonds": 0}, "structure_from_the_learned_potentials": {"cell_angstrom": [10.5, 10.5, 30.0], "elements": "O Si O Si O O O O O O Si O Si O O O O Si O Si O O O Si O O Si O O O O Si Si Si O O Si O Si O O O O O O O Si Si Si O Si O Si Si O Si O O O O Si O Si Si O O O O O O Si O O Hf O O O O O O O Hf O O Hf O O Hf Hf Hf Hf O O O O O Hf O O O O O Hf O Hf Hf Hf O Hf O Hf Hf O O O Hf O Hf Hf O O O O Hf O O O O O O Hf O O Hf O O Hf O O Hf Hf O O O O O O O O W O W O O Zr O O O W O O Zr O O O O O Zr Zr O W O", "tags": "1000110001011011010110111001100111110001110011100010011110000100000001001121121222111222111222112121122121211221121121122122122221122211211222111111111111111111111111111111", "positions_angstrom": [[1.511, 3.522, 10.083], [8.499, 0.38, 6.604], [6.005, 5.307, 8.196], [9.253, 5.872, 7.139], [4.434, 10.052, 15.376], [9.185, 5.101, 10.481], [2.183, 1.842, 8.385], [8.112, 10.235, 8.047], [0.698, 2.908, 6.465], [6.196, 8.908, 9.285], [9.8, 2.844, 7.312], [9.972, 7.502, 11.115], [1.027, 2.058, 9.481], [5.594, 0.103, 7.578], [2.923, 3.203, 12.118], [9.136, 0.085, 11.631], [1.512, 9.627, 8.054], [6.358, 8.094, 10.654], [10.091, 1.973, 8.648], [9.012, 6.672, 10.068], [4.307, 3.944, 9.906], [7.318, 10.379, 5.592], [6.904, 0.747, 10.127], [2.911, 4.115, 10.757], [7.025, 1.117, 12.796], [7.854, 5.862, 6.307], [1.434, 7.113, 6.29], [2.752, 1.806, 14.305], [2.779, 8.197, 10.028], [1.994, 0.681, 6.024], [9.397, 4.352, 7.678], [10.447, 7.927, 12.64], [0.236, 0.351, 11.876], [1.877, 2.668, 13.259], [0.747, 6.664, 13.337], [5.049, 7.222, 10.959], [5.011, 2.874, 6.389], [5.503, 6.865, 6.089], [4.252, 7.87, 6.097], [6.824, 9.206, 11.773], [3.29, 7.882, 12.669], [0.96, 0.801, 10.494], [9.069, 6.907, 8.403], [4.816, 9.271, 5.381], [0.717, 9.373, 12.44], [2.822, 5.722, 11.069], [8.135, 4.061, 11.125], [2.5, 8.381, 8.445], [2.096, 2.129, 6.78], [8.59, 2.023, 6.582], [3.44, 7.244, 11.197], [5.71, 4.23, 5.808], [5.738, 3.947, 9.073], [0.75, 5.48, 14.482], [8.791, 2.708, 11.706], [7.52, 0.171, 11.544], [1.21, 4.033, 13.889], [1.685, 7.072, 7.909], [0.053, 6.23, 6.171], [9.991, 10.393, 6.298], [1.025, 9.971, 6.523], [7.51, 6.995, 10.515], [6.66, 10.376, 8.76], [6.28, 5.552, 6.595], [3.852, 8.416, 7.564], [5.303, 1.534, 5.507], [3.381, 3.003, 6.355], [5.571, 2.79, 7.934], [1.128, 8.597, 5.695], [3.524, 6.262, 17.845], [5.718, 0.02, 5.955], [2.946, 6.941, 5.604], [0.946, 2.36, 20.167], [6.163, 2.874, 16.812], [6.351, 9.238, 22.799], [1.592, 5.828, 15.856], [7.148, 9.184, 15.095], [6.349, 3.991, 22.8], [1.15, 1.166, 16.89], [8.102, 3.665, 24.611], [8.101, 8.916, 24.612], [4.599, 5.105, 23.094], [8.135, 5.252, 20.935], [0.174, 10.402, 20.474], [9.59, 1.782, 20.64], [9.85, 9.239, 22.796], [1.108, 1.222, 24.559], [8.1, 10.354, 23.086], [1.227, 0.418, 18.809], [1.343, 7.913, 17.3], [4.281, 9.523, 19.277], [9.853, 1.264, 22.605], [4.602, 1.222, 24.558], [2.847, 3.992, 22.801], [4.842, 10.436, 21.002], [8.118, 3.788, 16.731], [4.601, 10.352, 23.087], [3.574, 7.967, 20.152], [1.098, 3.662, 24.619], [4.929, 1.294, 16.974], [0.142, 3.681, 17.077], [6.35, 6.515, 22.609], [2.85, 7.768, 24.191], [2.794, 4.178, 19.359], [2.849, 2.516, 24.186], [6.321, 1.298, 20.409], [9.85, 2.518, 24.187], [9.083, 2.47, 14.544], [3.07, 1.171, 16.094], [1.096, 8.916, 24.613], [1.1, 5.103, 23.093], [9.804, 6.187, 20.348], [5.313, 8.401, 17.721], [2.852, 1.269, 22.599], [2.617, 9.499, 18.011], [2.863, 6.144, 20.293], [4.596, 3.663, 24.615], [6.341, 4.421, 20.284], [8.9, 9.587, 19.219], [9.853, 3.988, 22.8], [8.093, 1.226, 24.556], [1.079, 5.411, 21.055], [1.106, 6.475, 24.563], [1.099, 10.355, 23.086], [9.275, 5.63, 18.423], [2.855, 6.518, 22.606], [2.848, 9.243, 22.804], [9.85, 6.514, 22.609], [8.102, 6.474, 24.564], [6.113, 5.906, 18.823], [6.212, 10.121, 16.743], [6.348, 1.265, 22.6], [4.601, 8.912, 24.612], [6.351, 7.766, 24.191], [3.112, 0.984, 19.421], [2.057, 8.509, 15.518], [9.85, 7.771, 24.188], [3.082, 3.103, 16.689], [4.587, 5.276, 20.983], [6.348, 2.517, 24.184], [8.102, 5.104, 23.091], [4.6, 6.472, 24.568], [4.87, 7.073, 15.515], [6.242, 10.463, 18.848], [0.703, 1.587, 12.843], [9.687, 5.306, 14.99], [7.833, 2.739, 20.714], [6.961, 3.734, 10.069], [7.518, 1.287, 16.592], [5.231, 6.43, 17.28], [8.1, 0.166, 20.85], [8.867, 8.856, 15.546], [4.96, 2.763, 20.872], [9.057, 7.936, 20.158], [2.979, 2.595, 20.623], [9.514, 1.2, 18.578], [9.298, 8.246, 13.794], [5.399, 4.756, 16.59], [7.719, 2.724, 13.447], [8.087, 9.177, 17.365], [9.904, 7.488, 16.39], [9.592, 1.942, 16.617], [6.409, 2.982, 14.621], [7.442, 4.432, 12.612], [6.273, 3.04, 18.779], [1.239, 6.527, 18.805], [9.696, 10.395, 15.555], [1.976, 4.462, 17.45], [3.718, 8.362, 14.577], [0.14, 9.251, 18.171], [8.882, 5.44, 16.685], [7.453, 6.422, 16.463]]}, "structure_after_r2SCAN": {"cell_angstrom": [10.5, 10.5, 30.0], "elements": "O Si O Si O O O O O O Si O Si O O O O Si O Si O O O Si O O Si O O O O Si Si Si O O Si O Si O O O O O O O Si Si Si O Si O Si Si O Si O O O O Si O Si Si O O O O O O Si O O Hf O O O O O O O Hf O O Hf O O Hf Hf Hf Hf O O O O O Hf O O O O O Hf O Hf Hf Hf O Hf O Hf Hf O O O Hf O Hf Hf O O O O Hf O O O O O O Hf O O Hf O O Hf O O Hf Hf O O O O O O O O W O W O O Zr O O O W O O Zr O O O O O Zr Zr O W O", "tags": "1000110001011011010110111001100111110001110011100010011110000100000001001121121222111222111222112121122121211221121121122122122221122211211222111111111111111111111111111111", "positions_angstrom": [[1.507, 3.572, 10.02], [8.499, 0.38, 6.604], [6.005, 5.307, 8.196], [9.253, 5.872, 7.139], [4.224, 10.288, 15.178], [9.238, 5.168, 10.484], [2.183, 1.842, 8.385], [8.112, 10.235, 8.047], [0.698, 2.908, 6.465], [6.219, 8.899, 9.272], [9.8, 2.844, 7.312], [9.987, 7.652, 10.958], [1.028, 2.091, 9.465], [5.594, 0.103, 7.578], [2.867, 3.239, 12.085], [9.093, 0.154, 11.567], [1.512, 9.627, 8.054], [6.364, 8.11, 10.658], [10.091, 1.973, 8.648], [9.013, 6.723, 10.043], [4.324, 3.941, 9.92], [7.318, 10.379, 5.592], [6.855, 0.786, 10.094], [2.903, 4.139, 10.723], [6.971, 1.196, 12.731], [7.854, 5.862, 6.307], [1.434, 7.113, 6.29], [2.577, 1.952, 14.314], [2.791, 8.227, 10.009], [1.994, 0.681, 6.024], [9.397, 4.352, 7.678], [10.387, 8.049, 12.498], [0.183, 0.437, 11.833], [1.761, 2.765, 13.198], [0.659, 6.774, 13.159], [5.052, 7.243, 10.964], [5.011, 2.874, 6.389], [5.503, 6.865, 6.089], [4.252, 7.87, 6.097], [6.807, 9.255, 11.748], [3.196, 7.934, 12.574], [0.972, 0.847, 10.482], [9.069, 6.907, 8.403], [4.816, 9.271, 5.381], [0.689, 9.476, 12.395], [2.827, 5.744, 11.01], [8.149, 4.139, 11.064], [2.5, 8.381, 8.445], [2.096, 2.129, 6.78], [8.59, 2.023, 6.582], [3.441, 7.256, 11.15], [5.71, 4.23, 5.808], [5.738, 3.947, 9.073], [0.635, 5.596, 14.293], [8.741, 2.776, 11.668], [7.477, 0.226, 11.509], [1.034, 4.146, 13.687], [1.685, 7.072, 7.909], [0.053, 6.23, 6.171], [9.991, 10.393, 6.298], [1.025, 9.971, 6.523], [7.517, 7.008, 10.538], [6.66, 10.376, 8.76], [6.28, 5.552, 6.595], [3.852, 8.416, 7.564], [5.303, 1.534, 5.507], [3.381, 3.003, 6.355], [5.571, 2.79, 7.934], [1.128, 8.597, 5.695], [3.51, 6.393, 17.738], [5.718, 0.02, 5.955], [2.946, 6.941, 5.604], [0.632, 2.811, 19.726], [5.888, 3.033, 16.617], [6.06, 9.674, 22.503], [1.538, 5.933, 15.598], [6.927, 9.437, 14.751], [6.057, 4.427, 22.505], [0.802, 1.492, 16.722], [7.81, 4.101, 24.316], [7.81, 9.352, 24.316], [4.308, 5.541, 22.798], [7.832, 5.652, 20.679], [0.398, 10.922, 20.61], [9.35, 2.203, 20.396], [9.558, 9.675, 22.5], [0.816, 1.658, 24.263], [7.808, 10.79, 22.79], [0.905, 0.713, 18.704], [0.992, 8.314, 17.08], [4.014, 9.887, 18.944], [9.562, 1.7, 22.309], [4.31, 1.658, 24.262], [2.556, 4.428, 22.505], [4.585, 10.832, 20.652], [7.862, 4.02, 16.585], [4.31, 10.789, 22.791], [3.152, 8.42, 19.782], [0.807, 4.099, 24.323], [4.723, 1.39, 16.937], [-0.127, 4.005, 16.88], [6.059, 6.951, 22.313], [2.558, 8.205, 23.895], [2.524, 4.538, 19.205], [2.558, 2.952, 23.89], [6.09, 1.666, 20.128], [9.559, 2.954, 23.891], [8.944, 2.683, 14.442], [2.817, 1.314, 16.122], [0.804, 9.352, 24.317], [0.809, 5.539, 22.798], [9.429, 6.647, 20.12], [5.059, 8.71, 17.528], [2.561, 1.705, 22.303], [2.345, 9.968, 17.615], [2.593, 6.525, 20.002], [4.305, 4.099, 24.319], [6.068, 4.767, 20.035], [8.33, 9.933, 18.863], [9.562, 4.424, 22.504], [7.802, 1.662, 24.26], [0.759, 5.916, 20.732], [0.815, 6.911, 24.267], [0.808, 10.791, 22.79], [9.078, 5.984, 18.189], [2.563, 6.955, 22.311], [2.557, 9.679, 22.508], [9.558, 6.95, 22.313], [7.811, 6.91, 24.268], [6.095, 6.191, 18.541], [5.998, 10.286, 16.445], [6.057, 1.701, 22.304], [4.31, 9.348, 24.316], [6.06, 8.202, 23.895], [2.839, 1.352, 19.085], [1.798, 8.72, 15.299], [9.559, 8.207, 23.892], [2.923, 3.281, 16.66], [4.355, 5.723, 20.673], [6.057, 2.953, 23.888], [7.811, 5.54, 22.796], [4.309, 6.908, 24.272], [4.707, 7.337, 15.33], [6.292, 10.671, 18.639], [0.59, 1.685, 12.788], [9.563, 5.498, 14.805], [7.592, 3.143, 20.447], [7.006, 3.759, 10.002], [7.3, 1.501, 16.394], [5.116, 6.618, 17.033], [7.912, 0.577, 20.611], [8.631, 9.038, 15.222], [4.668, 3.137, 20.59], [8.627, 8.374, 19.931], [2.694, 2.89, 20.358], [9.256, 1.377, 18.449], [9.137, 8.352, 13.534], [5.243, 4.963, 16.332], [7.575, 2.852, 13.34], [7.806, 9.285, 17.016], [9.719, 7.75, 16.144], [9.386, 2.215, 16.461], [6.203, 3.116, 14.435], [7.387, 4.552, 12.5], [6.012, 3.282, 18.559], [1.167, 6.806, 18.346], [9.484, 10.55, 15.285], [1.757, 4.712, 17.278], [3.496, 8.589, 14.426], [-0.185, 9.544, 18.148], [8.702, 5.629, 16.467], [7.298, 6.629, 16.127]]}, "run_times": ["melt and quench of 2 cells with the learned potential PET-MAD, 64 runs (172 atoms): 2,809 to 6,011 s each on 4 vCPUs (AMD EPYC, Intel Xeon).", "r²SCAN relaxation, 128 runs (172 atoms): 131 to 934 s each on 16 vCPUs (AMD EPYC, Intel Xeon).", "HSE06 single point, 4 runs (172 atoms): 763 to 1,164 s each on 16 vCPUs (Intel Xeon)."]}